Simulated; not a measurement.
{"title": "La dissolved in hexagonal NbN", "series": ["Guests in hexagonal NbN, on the Nb site", "La in conducting nitrides, on a metal's site"], "method": "Plane-wave PAW DFT in our DFT code, in a neutral periodic cell of the ideal crystal, of fixed size, at 0 K, with no zero-point energy or spin–orbit coupling. The learned potential PET-OMat-S 1.0 proposed starting structures, and gives none of the values. r²SCAN relaxed them with quicker settings: a 2×2×2 k-mesh, a smearing of 0.2 eV, coarser grids, larger cores for a host's late metals, and plane waves that fade out around 390 eV. r²SCAN's energies are single points at those structures, on a 6×6×6 mesh (interpolated from a coarser one) with that cutoff at 510 eV and a search for lower electronic and magnetic states, and are extrapolated from a smearing of 0.1 eV to none. PBEsol, RPBE and optB86b-vdW gave single points on the coarse mesh, with spin only where r²SCAN has moments and with those structures stretched to each one's own lattice, and take r²SCAN's correction for the mesh.", "definitions": "A solution energy is that of putting one guest atom in the crystal, and is positive where that costs energy. The guest comes from double hexagonal close-packed La. A removed host atom goes to a reservoir at either of two limits. Each is where the host meets that pure element (body-centred cubic Nb; N₂ gas) or, if that comes first, where the other element's vacancies cost nothing. Each method has its own limits, which are named as in r²SCAN. These are outer bounds, which ignore antisites, the host's other compounds and any that the guest would form. A relaxation volume is by how much the defect would swell the crystal at a fixed shape (which the bulk modulus also assumes), from the cell's pressure. The strain energy is roughly what that swelling would take off the solution energy, and hasn't been taken off. A route's highest saddle includes the making of any vacancy, and so is its activation energy in equilibrium, along its easiest direction. Routes and sites that aren't listed aren't compared, and may be lower.", "known_errors": "These solution energies haven't been checked against measurements. In compounds, activation energies were on average 51% off the measured ones, and 9 of 10 were too high. That misses our mark for the values. In tests, a final mesh 1.6 times as dense moved 9 solution energies by 0.03 eV on average (0.9% of their size, and 0.06 eV at most). Cells of twice the size moved 15 solution energies by 0.05 eV on average (1.4% of their size, and 0.19 eV at most). VASP in our DFT code's place moved 9 solution energies by 0.01 eV on average (0.3% of their size, and 0.03 eV at most).", "host": {"name": "hexagonal NbN", "structure": "WC type", "space_group": "P-6m2 (187)", "r²SCAN lattice constants, Å": [2.953, 2.953, 2.876], "r²SCAN bulk modulus, GPa": 332, "supercell": "128 sites, at least 11.5 Å from their images", "formation energy, eV per atom": {"r²SCAN": -1.33, "PBEsol": -1.33, "RPBE": -0.95, "optB86b-vdW": -1.34}, "r²SCAN mean Bader charges, e": {"Nb": 1.59, "N": -1.59}, "r²SCAN chemical potentials, in eV from the pure elements'": {"Nb-rich": {"Nb": 0.0, "N": -2.66}, "N-rich": {"Nb": -2.66, "N": 0.0}}}, "sites": {"on the Nb site": {"solution energy, eV": {"against pure Nb": {"r²SCAN": 4.1, "PBEsol": 3.87, "RPBE": 3.72, "optB86b-vdW": 3.78}, "Nb-rich": {"r²SCAN": 4.1, "PBEsol": 3.87, "RPBE": 3.72, "optB86b-vdW": 3.78}, "N-rich": {"r²SCAN": 1.44, "PBEsol": 1.21, "RPBE": 1.81, "optB86b-vdW": 1.11}}, "agreement": "r²SCAN, PBEsol, RPBE and optB86b-vdW put its value against pure Nb from 3.72 to 4.10 eV, a spread of 9% of r²SCAN's value.", "in r²SCAN": {"guest's nearest atoms' distances, Å": {"N": [2.39, 2.39, 2.4, 2.4, 2.4, 2.4], "Nb": [2.92, 2.92, 3.02, 3.02, 3.02, 3.02, 3.02, 3.02]}, "guest's Bader charge, e": 1.37, "guest's Bader volume, Å³": 15.5, "guest's moment, μB": 0.15, "relaxation volume, Å³": 11.4, "those distances in the perfect crystal, Å": {"N": [2.23, 2.23, 2.23, 2.23, 2.23, 2.23], "Nb": [2.88, 2.88]}, "guest's distance from the site, Å": 0.0, "largest move of a host atom, Å": 0.17, "strain energy of the fixed cell, eV": 0.1, "atoms around the guest (x y z from it, Å)": "N 1.58 -0.91 1.55; N 1.58 -0.91 -1.55; N -1.58 -0.91 1.55; N 0.00 1.83 1.55; N -1.58 -0.91 -1.55; N 0.00 1.83 -1.55; Nb 0.00 0.00 -2.92; Nb 0.00 0.00 2.92; Nb -1.51 -2.61 0.00; Nb 1.50 2.62 0.00; Nb -1.50 2.62 0.00; Nb -3.02 -0.01 0.00; Nb 1.51 -2.61 0.00; Nb 3.02 -0.01 0.00"}}}, "compared": {"Nb-rich": {"each route's highest saddle over the guest on its lowest site, eV": {"by Nb vacancies": {"r²SCAN": 5.56, "PBEsol": 5.71, "RPBE": 4.89, "optB86b-vdW": 5.65}}}, "N-rich": {"each route's highest saddle over the guest on its lowest site, or in a pair with a vacancy where that lies lower, eV": {"by Nb vacancies": {"r²SCAN": 3.49, "PBEsol": 3.62, "RPBE": 3.36, "optB86b-vdW": 3.5}}, "such a pair's depth under the lowest site, with its vacancy paid for and with no clusters, eV": {"on Nb sites": {"r²SCAN": 0.59, "PBEsol": 0.57, "RPBE": 0.38, "optB86b-vdW": 0.52}}}}, "run_times": ["r²SCAN relaxation of the perfect supercell, in our DFT code (128 atoms): 78 s on 16 vCPUs (AMD EPYC).", "r²SCAN single points at the full cutoff, on the fine mesh with a search for lower electronic states, and on the coarse mesh, in our DFT code (128 atoms): 542 s on 16 vCPUs (AMD EPYC).", "single points in PBEsol, RPBE, optB86b-vdW, in our DFT code (128 atoms): 111 s on 8 vCPUs (AMD EPYC).", "relaxations of a reference crystal or molecule in each functional, in our DFT code, 8 runs (1 to 4 atoms): 7 to 32 s each on 8 vCPUs (AMD EPYC).", "a search for single sites' forms with the learned potential PET-OMat-S 1.0, which only proposes structures (128 atoms): 48 s on 4 vCPUs (AMD EPYC).", "r²SCAN relaxations of one site, in our DFT code (128 atoms): 111 s on 8 vCPUs (AMD EPYC 9755).", "r²SCAN single points at the full cutoff, on the fine mesh with a search for lower electronic states, and on the coarse mesh, in our DFT code (128 atoms): 56 s on one H100.", "single points in PBEsol, RPBE, optB86b-vdW, in our DFT code (128 atoms): 28 s on one H100."]}